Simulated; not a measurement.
{"formula": "GeTe", "space_group": "Fm-3m", "property": "barrier to an ion's migration", "of": {"ion": "Te", "charge": -2, "mechanism": "vacancy", "path": "the easiest"}, "method": {"name": "a search for hops in the learned potential PET-MAD, which gave no path to be calculated in r²SCAN+rVV10", "program": "UPET 0.3.1 and ASE 3.30", "known_error": "For doubly charged ions in crystals without moments we have compared only four barriers with measurements, which plain r²SCAN missed by 0.1 to 0.3 eV, three of them too low."}, "notes": ["Within one search, any second potential only recalculates the energies, with no atom moved, and its figures aren't given here.", "The values leave out spin–orbit coupling.", "The remaining notes are on the crystal's structure and ground state.", "A real form can lie above another if it is made at high pressure or temperature. DFT can also misrank two forms, as r²SCAN puts rutile above anatase, and hcp Co above bcc.", "With spin–orbit coupling a gap in r²SCAN+rVV10 is usually too narrow, so it needn't be nearer the real one than the gap without."], "caution": "The crystal's structure or ground state is in some doubt; see the notes after the results.", "structure": {"cell": {"a": 5.945}, "sites": [["Ge", "4a", 0, 0, 0], ["Te", "4b", 0.5, 0.5, 0.5]], "relaxed_in": "r²SCAN+rVV10", "starting_structure": "a calculated one from the Materials Project"}, "values": {"barrier_eV": null}, "ground_state": {"method": "r²SCAN+rVV10", "program": "dft", "energy_above_hull_meV_per_atom": 49, "magnetic_order": "none"}, "notes_on_the_results": {"notes": ["No barrier is given, since the perfect crystal is unstable in the learned potential PET-MAD: relaxed from small random shifts, its atoms end up to 0.1 Å from their sites, and its energy falls by 12 meV per atom, which is too far for the search to follow hops between those sites. That rests on structures that the potential relaxed and DFT didn't.", "The remaining notes are on the crystal's structure and ground state.", "The crystal lies 49 meV per atom above another structure of this formula, one from Alexandria in space group R-3m, whose strongest bonds, judged by their lengths, form layers.", "In r²SCAN+rVV10, a gap as narrow as this crystal's is often half the real one, or less."]}, "run_times": {"this_property": ["The learned potential PET-MAD, relaxations and nudged elastic bands for a vacancy's hops, unfinished (53 atoms): 48 s on 16 vCPUs (AMD EPYC)."]}}